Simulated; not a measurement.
{"formula": "LiGdF4", "space_group": "I4_1/a", "property": "cell", "units": {"volume": "Å³ per atom", "a": "Å", "c": "Å"}, "notes": ["A calculated cell leaves out zero-point and thermal expansion, unless its method names them.", "The starting structure is a calculated one, made by putting other elements into a structure from the Materials Project or the Crystallography Open Database and relaxing it with the learned potential PET-OMat, with 12 atoms in the primitive cell.", "Each ground state has the lowest of a few collinear magnetic orders, which needn't be the real crystal's.", "A method without structure_from relaxed the crystal itself. Its time sums all of its runs on this crystal, with any search of magnetic orders. A method with structure_from starts from that ground state, whose runs its time leaves out, and so does one with relaxed_again_from, which then relaxes the crystal by its own method. Runs on elements and free atoms, which many crystals share, are mostly left out too. Machines differ, so like runs' times can differ severalfold. K-points are counted before symmetry."], "calculated": {"the local density approximation": [{"method": "LDA", "program": "our DFT code", "values": {"volume": 11.69, "a": 5.108, "c": 10.753}, "magnetic_order": "antiferromagnetic", "vCPU_hours": 0.23, "longest_run": "Our DFT code, LDA single point with band energies (12 atoms, 256 k-points, bands at 36 k-points, spin-polarised): 31 s on 4 vCPUs (Intel Xeon)"}], "GGAs": [{"method": "AM05", "program": "VASP 6.6.1", "values": {"volume": 12.52, "a": 5.245, "c": 10.923}, "magnetic_order": "ferromagnetic, undecided"}, {"method": "BLYP", "program": "our DFT code", "values": {"volume": 13.13, "a": 5.315, "c": 11.15}, "magnetic_order": "antiferromagnetic", "vCPU_hours": 0.3, "longest_run": "Our DFT code, BLYP single point with band energies (12 atoms, 245 k-points, bands at 26 k-points, spin-polarised): 32 s on 4 vCPUs (Intel Xeon)"}, {"method": "PBE", "program": "our DFT code", "values": {"volume": 12.85, "a": 5.281, "c": 11.058}, "magnetic_order": "antiferromagnetic", "vCPU_hours": 0.21, "longest_run": "Our DFT code, PBE single point with band energies (12 atoms, 245 k-points, bands at 26 k-points, spin-polarised): 41 s on 4 vCPUs (Intel Xeon)"}, {"method": "PBEsol", "program": "our DFT code", "values": {"volume": 12.32, "a": 5.211, "c": 10.886}, "magnetic_order": "antiferromagnetic", "vCPU_hours": 0.23, "longest_run": "Our DFT code, PBEsol single point with band energies (12 atoms, 245 k-points, bands at 26 k-points, spin-polarised): 37 s on 4 vCPUs (Intel Xeon)"}, {"method": "revPBE", "program": "our DFT code", "values": {"volume": 13.35, "a": 5.356, "c": 11.17}, "magnetic_order": "antiferromagnetic, undecided", "vCPU_hours": 0.23, "longest_run": "Our DFT code, revPBE single point with band energies (12 atoms, 245 k-points, bands at 21 k-points, spin-polarised): 26 s on 4 vCPUs (Intel Xeon)"}, {"method": "RPBE", "program": "our DFT code", "values": {"volume": 13.48, "a": 5.371, "c": 11.213}, "magnetic_order": "antiferromagnetic, undecided", "vCPU_hours": 0.26, "longest_run": "Our DFT code, RPBE single point with band energies (12 atoms, 245 k-points, bands at 21 k-points, spin-polarised): 32 s on 4 vCPUs (Intel Xeon)"}, {"method": "PBEsol, at 300 K with vibrations, on the crystal relaxed again in that", "program": "Our DFT code; the learned potential PET-OMat", "relaxed_again_from": "r²SCAN", "calculation": "quasi-harmonic phonons", "magnetic_order_of_its_ground_state": "antiferromagnetic, undecided", "notes": ["Learned potentials only chose its wavevectors and screened its stability."], "values": {"volume": 12.54}, "details": {"volume": "and 12.32 without them"}, "vCPU_hours": 0.8, "longest_run": "Our DFT code, PBEsol single point (24 atoms, 36 k-points, spin-polarised): 20 s on 4 vCPUs (AMD EPYC)"}], "GGAs with dispersion forces": [{"method": "BEEF-vdW", "program": "VASP 6.6.1", "values": {"volume": 13.14, "a": 5.311, "c": 11.178}, "magnetic_order": "antiferromagnetic, undecided"}, {"method": "optB86b-vdW", "program": "VASP 6.6.1", "values": {"volume": 12.5, "a": 5.227, "c": 10.981}, "magnetic_order": "ferromagnetic, undecided"}, {"method": "optB88-vdW", "program": "VASP 6.6.1", "values": {"volume": 12.54, "a": 5.228, "c": 11.012}, "magnetic_order": "ferromagnetic, undecided"}, {"method": "PBE+D3", "program": "our DFT code", "values": {"volume": 12.53, "a": 5.228, "c": 10.999}, "magnetic_order": "antiferromagnetic", "vCPU_hours": 0.24, "longest_run": "Our DFT code, PBE+D3 single point with band energies (12 atoms, 245 k-points, bands at 26 k-points, spin-polarised): 37 s on 4 vCPUs (Intel Xeon)"}, {"method": "rev-vdW-DF2", "program": "VASP 6.6.1", "values": {"volume": 12.55, "a": 5.235, "c": 10.991}, "magnetic_order": "ferromagnetic, undecided"}, {"method": "revPBE+D3", "program": "our DFT code", "values": {"volume": 12.7, "a": 5.254, "c": 11.046}, "magnetic_order": "antiferromagnetic", "vCPU_hours": 0.23, "longest_run": "Our DFT code, revPBE+D3 single point with band energies (12 atoms, 245 k-points, bands at 26 k-points, spin-polarised): 40 s on 4 vCPUs (Intel Xeon)"}, {"method": "rVV10", "program": "VASP 6.6.1", "values": {"volume": 12.65, "a": 5.24, "c": 11.055}, "magnetic_order": "ferromagnetic, undecided"}, {"method": "vdW-DF-cx", "program": "VASP 6.6.1", "values": {"volume": 12.54, "a": 5.243, "c": 10.949}, "magnetic_order": "ferromagnetic, undecided"}, {"method": "vdW-DF2", "program": "VASP 6.6.1", "values": {"volume": 13.13, "a": 5.302, "c": 11.212}, "magnetic_order": "antiferromagnetic"}, {"method": "vdW-DF3-opt2", "program": "VASP 6.6.1", "values": {"volume": 12.44, "a": 5.218, "c": 10.971}, "magnetic_order": "ferromagnetic, undecided"}], "meta-GGAs": [{"method": "LAK", "program": "VASP 6.6.1", "values": {"volume": 12.51, "a": 5.213, "c": 11.043}, "magnetic_order": "antiferromagnetic, undecided"}, {"method": "r²SCAN", "program": "our DFT code", "values": {"volume": 12.38, "a": 5.208, "c": 10.959}, "magnetic_order": "antiferromagnetic, undecided", "vCPU_hours": 0.39, "longest_run": "Our DFT code, r²SCAN single point (12 atoms, 245 k-points, spin-polarised): 34 s on 4 vCPUs (Intel Xeon)"}, {"method": "r²SCAN", "program": "VASP 6.6.1", "values": {"volume": 12.37, "a": 5.206, "c": 10.952}, "magnetic_order": "antiferromagnetic, undecided"}, {"method": "r²SCAN+D3", "program": "our DFT code", "values": {"volume": 12.24, "a": 5.182, "c": 10.936}, "magnetic_order": "antiferromagnetic, undecided", "vCPU_hours": 0.33, "longest_run": "Our DFT code, r²SCAN+D3 single point (12 atoms, 245 k-points, spin-polarised): 35 s on 4 vCPUs (Intel Xeon)"}, {"method": "r²SCAN+D4", "program": "our DFT code", "values": {"volume": 12.3, "a": 5.192, "c": 10.946}, "magnetic_order": "antiferromagnetic, undecided", "vCPU_hours": 0.34, "longest_run": "Our DFT code, r²SCAN+D4 single point (12 atoms, 245 k-points, spin-polarised): 34 s on 4 vCPUs (Intel Xeon)"}, {"method": "r²SCAN+rVV10", "program": "our DFT code", "values": {"volume": 12.21, "a": 5.178, "c": 10.931}, "magnetic_order": "antiferromagnetic", "vCPU_hours": 0.39, "longest_run": "Our DFT code, r²SCAN+rVV10 single point with band energies (12 atoms, 245 k-points, bands at 82 k-points, spin-polarised): 16 s on 16 vCPUs (Intel Xeon)"}, {"method": "r²SCAN, at 300 K with vibrations", "program": "Our DFT code; the learned potential PET-OMat", "structure_from": "r²SCAN", "calculation": "quasi-harmonic phonons", "magnetic_order_of_its_ground_state": "antiferromagnetic, undecided", "notes": ["Learned potentials only chose its wavevectors and screened its stability."], "values": {"volume": 12.6}, "details": {"volume": "and 12.38 without them"}, "vCPU_hours": 4.6, "longest_run": "Our DFT code, r²SCAN single point (24 atoms, 36 k-points, spin-polarised): 30 s on 16 vCPUs (Intel Xeon)"}], "hybrid functionals": [{"method": "B3LYP", "program": "our DFT code", "values": {"volume": 12.75, "a": 5.257, "c": 11.069}, "magnetic_order": "antiferromagnetic, undecided", "vCPU_hours": 1.9, "longest_run": "Our DFT code, B3LYP relaxation (12 atoms, 3×3×3 k-mesh, spin-polarised, 6 steps): 1.9 min on 16 vCPUs (Intel Xeon)"}, {"method": "HSE06", "program": "our DFT code", "values": {"volume": 12.52, "a": 5.225, "c": 11.006}, "magnetic_order": "antiferromagnetic, undecided", "vCPU_hours": 1.3, "longest_run": "Our DFT code, HSE06 single point (12 atoms, 3×3×3 k-mesh, spin-polarised): 45 s on 16 vCPUs (AMD EPYC)"}, {"method": "HSE06+D3", "program": "our DFT code", "values": {"volume": 12.18, "a": 5.172, "c": 10.926}, "magnetic_order": "antiferromagnetic, undecided", "vCPU_hours": 1.4, "longest_run": "Our DFT code, HSE06+D3 single point (12 atoms, 3×3×3 k-mesh, spin-polarised): 57 s on 16 vCPUs (AMD EPYC)"}, {"method": "HSEsol", "program": "our DFT code", "values": {"volume": 12.16, "a": 5.182, "c": 10.872}, "magnetic_order": "antiferromagnetic, undecided", "vCPU_hours": 2.4, "longest_run": "Our DFT code, HSEsol relaxation (12 atoms, 3×3×3 k-mesh, spin-polarised, 5 steps): 2.0 min on 16 vCPUs (AMD EPYC)"}, {"method": "PBE0", "program": "our DFT code", "values": {"volume": 12.53, "a": 5.229, "c": 10.995}, "magnetic_order": "antiferromagnetic, undecided", "vCPU_hours": 1.5, "longest_run": "Our DFT code, PBE0 single point (12 atoms, 3×3×3 k-mesh, spin-polarised): 52 s on 16 vCPUs (Intel Xeon)"}, {"method": "r²SCAN0", "program": "our DFT code", "values": {"volume": 12.24, "a": 5.182, "c": 10.942}, "magnetic_order": "antiferromagnetic, undecided", "vCPU_hours": 1.3, "longest_run": "Our DFT code, r²SCAN0 single point (12 atoms, 3×3×3 k-mesh, spin-polarised): 52 s on 16 vCPUs (AMD EPYC)"}, {"method": "r²SCANh", "program": "our DFT code", "values": {"volume": 12.34, "a": 5.2, "c": 10.951}, "magnetic_order": "antiferromagnetic, undecided", "vCPU_hours": 1.4, "longest_run": "Our DFT code, r²SCANh single point (12 atoms, 3×3×3 k-mesh, spin-polarised): 45 s on 16 vCPUs (AMD EPYC)"}]}, "without_a_value": [{"methods": ["SCAN in VASP"], "why": "Our set-up doesn't run it."}, {"methods": ["revTPSS in VASP"], "why": "Our set-up doesn't run it."}, {"methods": ["MS2 in VASP"], "why": "Our set-up doesn't run it."}, {"methods": ["OFR2 in VASP"], "why": "Our set-up doesn't run it."}, {"methods": ["AFQMC on the volume, on r²SCAN in our DFT code"], "why": "Our set-up doesn't run it: AFQMC isn't set up for Gd, for want of an atomic dataset with which its Hartree–Fock and RPA parts are known to be sound."}]}